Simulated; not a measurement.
{"formula": "Sc2RhIn", "space_group": "P4/mmm", "property": "plasma frequency and Fermi velocity", "method": {"name": "r²SCAN", "program": "The DFT code and BoltzTraP2 26.3.1", "known_error": "In our tests on 28 metals, its plasma frequencies missed the measured ones by 13% in the median and were mostly too high, most of all in the magnets Fe and FeSn, at 1.7 and 2.6 times the measured."}, "notes": ["BoltzTraP2 interpolated the bands from 594 irreducible k-points. The sums over the Fermi surface are at 300 K, without spin–orbit coupling. The plasma frequency is Drude's, unscreened. All electrons are taken to have one mean free path λ, which isn't calculated. Correlations that make electrons heavier are left out."], "values": {"plasma_frequency_eV": 4.12, "rms_fermi_velocity_1e5_m_per_s": 4.46, "resistivity_times_mean_free_path_1e-16_ohm_m2": 14.4, "lowest_plasma_frequency_eV": 4.11, "highest_plasma_frequency_eV": 4.14, "resistivity_times_mean_free_path_along_best_axis_1e-16_ohm_m2": 13.6, "resistivity_times_mean_free_path_along_worst_axis_1e-16_ohm_m2": 16.2}, "structure": {"cell": {"a": 3.208, "c": 7.611}, "sites": [["Sc", "2g", 0, 0, 0.2118], ["Rh", "1c", 0.5, 0.5, 0], ["In", "1d", 0.5, 0.5, 0.5]], "relaxed_in": "r²SCAN", "starting_structure": "a calculated one, made by putting other elements into a structure from the Materials Project or the Crystallography Open Database and relaxing it with the learned potential PET-OMat"}, "ground_state": {"method": "r²SCAN", "program": "dft", "energy_above_hull_meV_per_atom": 30, "magnetic_order": "none"}, "notes_on_the_results": {"notes": ["The plasma frequency is 4.11 eV in the ab plane and 4.14 along c, with a root mean square of 4.12. On their own k-mesh, these sums have 0.64 states per eV and atom at the Fermi level.", "The resistivity times λ is 13.6 × 10⁻¹⁶ Ω m² in the ab plane and 16.2 along c, with a harmonic mean of 14.4."]}, "run_times": {"this_property": ["r²SCAN single point with band energies, 5 runs (4 atoms, 576 k-points): from 9 s (bands at 105 k-points) to 15 s (bands at 320 k-points) on 4 vCPUs (AMD EPYC), summing to 64 s.", "BoltzTraP2, band interpolation and Boltzmann transport, 3 runs (4 atoms, 4 bands): from 7 s (105 irreducible k-points) to 9 s (594 irreducible k-points) on 4 vCPUs (Intel Xeon), summing to 25 s.", "Together these used 5.9 vCPU-minutes."]}}